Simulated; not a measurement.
{"formula": "Hf3C2N", "space_group": "Immm", "property": "phonon-limited electrical resistivity", "method": {"name": "Harmonic phonons and their coupling to the electrons by linear response in PBEsol, with spin–orbit coupling, and then the Boltzmann equation, whose result our own script scales to the converged plasma energy", "program": "dft", "known_error": "In our tests on 16 heavy metals it gave 0.6 to 1.3 times the measured resistivities, and typically 0.85 times."}, "notes": ["The mesh of phonons stands for a supercell 11 Å wide. The electrons' smearing of 0.4 eV, with which the phonons were calculated, can hide a weak charge-density wave. For the sums over the Fermi surface, the phonons and their coupling were interpolated onto a much denser mesh.", "The resistivity that is given without an axis is the inverse of the conductivity's mean over directions, the mean free path is a mean too, and the plasma energy a root mean square.", "In our tests on 19 superconductors, which were without spin–orbit coupling, λ in PBEsol missed the value inferred from experiment by a factor of 1.4 on average.", "It's in PBEsol since we don't run r²SCAN's linear response with spin–orbit coupling."], "caution": "Some of these results are doubtful; see the notes after them.", "structure": {"cell": {"a": 3.257, "b": 4.599, "c": 9.773}, "sites": [["Hf", "2a", 0, 0, 0], ["Hf", "4i", 0, 0, 0.3316], ["C", "4j", 0.5, 0, 0.167], ["N", "2d", 0.5, 0, 0.5]], "relaxed_in": "r²SCAN", "starting_structure": "a calculated one from the Alexandria database"}, "values": {"resistivity_300K_microohm_cm": 11, "resistivity_by_axis_300K_microohm_cm": {"a": 11, "b": 10, "c": 12}, "resistivity_rise_300K_percent_per_K": 0.48, "resistivity_77K_microohm_cm": 1.0, "resistivity_of_8nm_wire_along_best_of_three_axes_300K_microohm_cm": 17, "current_weighted_mean_free_path_300K_nm": 13, "drude_lifetime_300K_fs": 14, "electronic_thermal_conductivity_by_wiedemann_franz_300K_W_per_m_K": 66, "plasma_energy_eV": 5.7, "plasma_energy_by_axis_eV": {"a": 5.6, "b": 6.0, "c": 5.5}, "root_mean_square_fermi_speed_1e6_m_per_s": 0.89, "states_of_both_spins_at_fermi_level_per_eV_per_atom": 0.19, "electron_phonon_coupling_lambda": 0.34, "transport_electron_phonon_coupling": 0.4, "phonon_energy_below_which_half_of_the_transport_coupling_lies_meV": 27, "phonon_energy_below_which_half_of_the_resistivity_at_77K_lies_meV": 18}, "ground_state": {"method": "r²SCAN", "program": "dft", "energy_above_hull_meV_per_atom": 0, "magnetic_order": "none"}, "notes_on_the_results": {"notes": ["The values aren't for the structure given, but for the one to which it relaxes again in PBEsol without spin–orbit coupling, where its volume is 1.9% smaller.", "In μΩ cm, the resistivity is 1207 times the transport coupling, λ_tr, over the square of the plasma energy in eV, times 0.76 for how fully 300 K excites the phonons, and times 0.96 for the rest: the current favours the states that scatter least, and the bands change within kT of the Fermi level. The rise with temperature and the value at 77 K are by Ziman's formula, which at 77 K lay 10 to 80% above the full Boltzmann equation in our tests.", "The wire is a square one along b, the best of three directions at right angles, whose walls scatter every electron diffusely. Wires in other directions may differ: in our two tests on cubic metals, they gave up to 7% more in NiAl, and about twice as much in ReO₃.", "The mean free path isn't scaled to the converged plasma energy, and its convergence with the mesh for the Fermi surface wasn't checked. With an eighth of the points on the mesh for the Fermi surface, the resistivity comes out 1% lower, and the wire's differs by 1%. The full mesh's density of states is within 3% of the converged one. The phonons' own mesh wasn't refined. At q = (0, 0.5, 0.5) and q = (0.5, 0, 0.5) in the reciprocal axes of the cell that is given, where a distortion would double the primitive cell, the phonons are merely interpolated, so an instability there could be missed."]}, "run_times": {"this_property": ["PBEsol single point, 2 runs (6 atoms): 4 s (128 k-points) and 13 s (1,125 k-points) on 4 vCPUs.", "PBEsol relaxation (6 atoms, 540 k-points, 6 steps): 13 s on 4 vCPUs (Intel Xeon).", "PBEsol+SOC DFPT electron–phonon coupling with its ground state, Boltzmann resistivity and Eliashberg equations (6 atoms, 432 k-points, 16-point q-mesh, 8,192-point fine k- and q-mesh): 8.9 h on 60 vCPUs (Intel Xeon).", "Together these used 531 vCPU-hours."]}}